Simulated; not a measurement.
{"property": "hyperfine couplings of a paramagnetic defect, as ESR and ENDOR would see them", "host": "wurtzite AlN", "formula": "AlN", "defect": "C on a site of N next to Ga on a site of Al", "symbol": "C_N–Ga_Al", "charge": 0, "spin_S": "1/2", "method": "Every coupling is calculated by DFT, and not measured, in the plane-wave PAW program VASP 6.6.1 (a patched build), with the tensors as in Szász, Hornos, Marsman and Gali (Phys. Rev. B 88, 075202). Each is under its method's name: the screened hybrid HSE06; DD-PBE0, an unscreened hybrid with a share of 1/ε∞ = 0.236 of exact exchange (with ε∞ from r²SCAN in our DFT code); the meta-GGA r²SCAN; or the GGA PBEsol. With less exact exchange a trapped carrier tends to spread further. The cell has 160 sites, on r²SCAN's lattice from our DFT code, with the Γ point alone, a cutoff of 405 eV and the PAW files Al_GW, C, Ga_d_GW and N. The starting structure and the spin came from an earlier search over sites, shapes and spins, in r²SCAN and HSE06 in our DFT code. HSE06 relaxed it at that spin, aiming at forces under 0.05 eV/Å. Each method was then made self-consistent at that one structure and spin, from HSE06's orbitals. To show the one k-point's error, which is probably smaller in the hybrids, PBEsol was also run on a 2×2×2 Monkhorst–Pack mesh. The contact term includes VASP's perturbative term for the core's polarisation at C and N, which VASP finds with a GGA's potential in every method. It leaves out the frozen core's polarisation at Al and Ga. The calculation is scalar-relativistic, with no spin–orbit coupling, and so has no g shift and no orbital term. It has no vibrations either. Nuclear spins, moments and abundances are from EasySpin's table, after Stone (IAEA INDC(NDS)-0658 and 0650).", "lab_check": "For nuclei other than transition-metal guests' own, the method passed its check against 73 measured couplings of 45 centres: HSE06's median error in a coupling's size was 7%, with 65 within 30%. DD-PBE0's was 7%, r²SCAN's 10% and PBEsol's 19%. HSE06's median error in 16 measured quadrupole couplings' sizes was 8%, and 58 of 71 centres had the point group of their source's model. Signs weren't checked, and many of the measured values were read from abstracts or from others' tables. Another 8 measured centres have no finished calculation.", "known_error": "In tests in HSE06 on a few centres, the largest coupling of the atom with the most spin changed by up to 7% in a cell twice as large (5 centres, in SiC, AlN, Si₃N₄ and HfO₂), by up to 3% with a higher cutoff and finer grids (9 centres), and by under 1% when relaxed further (10). In the first two of those tests, weaker couplings changed by up to 11% and 6%. All of those were at the Γ point. For five more centres in smaller cells of InGaZnO₄, In₂O₃ and ZnO, three of them at a mean-value point, the higher cutoff and finer grids changed none by over 4%. In narrower gaps the spin reaches further, and the errors are larger: for Se⁺ in Si, in PBEsol, 512 sites on a mesh changed the nearest Si's coupling by about 20%, and a weaker one by over a factor of two. Each PAW file was tested on a few small radicals or free ions, against all-electron X2C in PySCF in the same functional, with the coupling's operator by our own code. Each isotope below has VASP's error in a for the worst test with s-like spin, and for the worst with pure p or d spin, whose a comes from polarisation alone, where there was such a test. Those errors are percentages of the all-electron HSE06 value, and a positive one lies on the side away from zero. With p or d spin, much of r²SCAN's and PBEsol's difference from HSE06 in a is this error in the core's treatment, so b and the atoms' spins compare the functionals more fairly. The field gradients weren't tested in that way. Quadrupole couplings of B, Zn, Ga, Ge and In may be somewhat off. Searching 61 defects again, with three times the random moves, found a lower state at 7 of their 183 stable charges (4%).", "definitions": "Couplings are for H = S·A·I, with the state's whole spin S, and include the sign of the isotope's magnetic moment. The isotropic part a is the contact term. The axial part b is half of the dipolar principal value of largest size, so an axial tensor has a + 2b along its axis and a − b across it. At g = 2, 28.0 MHz splits a line by 1 mT. Vzz is the electric field gradient's principal value of largest size, and η is |Vxx − Vyy|/|Vzz|. In the methods other than HSE06, b and Vzz are from the principal values whose axes lie nearest to HSE06's. An atom's spin is the net spin, in electrons, of all the space that is nearer to it than to any other atom, so a vacancy's is shared among its neighbours. The parts by angular momentum are those within its PAW sphere, which misses much of a diffuse orbital and can take in some of a neighbour's. Places are in Å from the defect's middle. They and the axes are in the Cartesian frame of the primitive cell below. A small v is a vacancy.", "notes": ["The quadrupole coupling of Al may be somewhat too small, through its PAW file."], "structure_in_HSE06": {"in_words": "One C lies on a 4-fold site of N, with 1 Ga at 1.93 Å and 3 Al at 1.94 to 2.04 Å. One Ga lies on a 4-fold site of Al, with 1 C at 1.93 Å and 3 N at 1.95 to 1.96 Å. Those two atoms are 1.93 Å apart.", "atoms_as_element_x_y_z_spin": ["C -0.80 0.47 -0.28 0.62", "Ga 0.80 -0.47 0.28 0.00", "Al -0.78 2.34 0.24 0.01", "N 2.38 0.47 -0.36 0.01", "Al -2.42 -0.50 0.21 0.03", "N 0.78 -2.31 -0.36 0.00", "N 0.78 -0.46 2.24 0.02", "Al -0.84 0.46 -2.32 0.09"]}, "spin_on_all_atoms_by_element": {"HSE06": {"Al": 0.14, "C": 0.62, "Ga": 0.0, "N": 0.25}, "DD-PBE0": {"Al": 0.14, "C": 0.61, "Ga": 0.0, "N": 0.25}, "r²SCAN": {"Al": 0.13, "C": 0.6, "Ga": 0.0, "N": 0.28}, "PBEsol": {"Al": 0.13, "C": 0.53, "Ga": 0.0, "N": 0.34}, "PBEsol on the mesh": {"Al": 0.13, "C": 0.53, "Ga": 0.0, "N": 0.33}}, "isotopes": {"¹³C": {"I": "1/2", "γ/2π_MHz/T": 10.708, "natural_abundance_percent": 1.07, "tests_on_radicals": {"with s-like spin": {"all_electron_a_in_HSE06_MHz": 288, "VASP's_error_percent": {"HSE06": 1, "r²SCAN": 9, "PBEsol": 5}}, "with pure p spin": {"all_electron_a_in_HSE06_MHz": 83.2, "VASP's_error_percent": {"HSE06": 5, "r²SCAN": 40, "PBEsol": 19}}, "VASP's_error_in_b_in_HSE06_percent": 3}}, "⁶⁹Ga": {"I": "3/2", "γ/2π_MHz/T": 10.248, "Q_barn": 0.171, "natural_abundance_percent": 60.108, "tests_on_radicals": {"with s-like spin": {"all_electron_a_in_HSE06_MHz": 1783, "VASP's_error_percent": {"HSE06": -1, "r²SCAN": -3, "PBEsol": 0}}, "with pure p spin": {"all_electron_a_in_HSE06_MHz": -310, "VASP's_error_percent": {"HSE06": 22, "r²SCAN": 31, "PBEsol": 5}}, "VASP's_error_in_b_in_HSE06_percent": -2}}, "²⁷Al": {"I": "5/2", "γ/2π_MHz/T": 11.103, "Q_barn": 0.1466, "natural_abundance_percent": 100.0, "tests_on_radicals": {"with s-like spin": {"all_electron_a_in_HSE06_MHz": 640, "VASP's_error_percent": {"HSE06": -1, "r²SCAN": -5, "PBEsol": 0}}, "with pure p spin": {"all_electron_a_in_HSE06_MHz": -118, "VASP's_error_percent": {"HSE06": 4, "r²SCAN": 11, "PBEsol": -4}}, "VASP's_error_in_b_in_HSE06_percent": 0}}, "¹⁴N": {"I": "1", "γ/2π_MHz/T": 3.078, "Q_barn": 0.02044, "natural_abundance_percent": 99.632, "tests_on_radicals": {"with s-like spin": {"all_electron_a_in_HSE06_MHz": 127, "VASP's_error_percent": {"HSE06": 2, "r²SCAN": 13, "PBEsol": 5}}, "with pure p spin": {"all_electron_a_in_HSE06_MHz": 26.2, "VASP's_error_percent": {"HSE06": 6, "r²SCAN": 67, "PBEsol": 22}}, "VASP's_error_in_b_in_HSE06_percent": 3}}}, "about_the_shells": "No symmetry was imposed on the runs. The approximate point group has those of the crystal's operations that keep the nearby atoms within 0.07 Å (0.2 Å in a flexible network, if its bonds match), and the main spins and their couplings within 15%, in HSE06 or on a mesh if one was run. Spins and tensors are averaged over it, since the supercell and its k-point often have less symmetry than the defect. Where they split like nuclei by more than that, the group found is too low. A shell is the nuclei of one element that lie about as far from the defect's middle and whose principal values match within about 5% of the largest, by symmetry or by chance. Its values are their mean, and its place, neighbours and axis are those of one of them. Only the defect's own atoms, those with the most spin and the most strongly coupled are given, and none that lies nearly as close to the defect's image in the next cell. The values are for one frozen structure, whose spin can be gathered on fewer atoms than ESR finds. A real centre that hops or tunnels between like distortions shows their average, and one on another of the host's sites may differ.", "approximate_point_group": "C1", "shells": [{"nucleus": "¹³C", "count": 1, "role": "the defect's own and the one with the most spin in HSE06", "place_Å": "-0.80 0.47 -0.28", "neighbours": "1 Ga at 1.93 Å and 3 Al at 1.94 to 2.04 Å", "spin_on_each_atom": {"HSE06": 0.616, "DD-PBE0": 0.614, "r²SCAN": 0.599, "PBEsol": 0.527, "PBEsol on the mesh": 0.531}, "spin_in_its_sphere_in_HSE06": {"s": 0.014, "p": 0.315}, "isotropic_a_MHz": {"HSE06": 23.5, "DD-PBE0": 22.3, "r²SCAN": 69.2, "PBEsol": 27.9, "PBEsol on the mesh": 28.0}, "core's_part_of_a_in_HSE06_MHz": -62.5, "axial_b_MHz": {"HSE06": 55.9, "DD-PBE0": 55.8, "r²SCAN": 55.9, "PBEsol": 47.5, "PBEsol on the mesh": 47.8}, "principal_values_in_HSE06_MHz": [135, -32.6, -32.3], "axis_of_b_in_HSE06": "-0.35 0.05 0.94"}, {"nucleus": "⁶⁹Ga", "count": 1, "role": "the defect's own", "place_Å": "0.80 -0.47 0.28", "from_the_nearest_atom_with_the_most_spin_Å": 1.93, "neighbours": "1 C at 1.93 Å and 3 N at 1.95 to 1.96 Å", "spin_on_each_atom": {"HSE06": -0.002, "DD-PBE0": -0.002, "r²SCAN": -0.004, "PBEsol": 0.001, "PBEsol on the mesh": 0.001}, "spin_in_its_sphere_in_HSE06": {"s": -0.005, "p": -0.01, "d": 0.01}, "isotropic_a_MHz": {"HSE06": -101, "DD-PBE0": -100, "r²SCAN": -102, "PBEsol": -85.9, "PBEsol on the mesh": -86.2}, "axial_b_MHz": {"HSE06": 2.06, "DD-PBE0": 2.07, "r²SCAN": 2.43, "PBEsol": 2.61, "PBEsol on the mesh": 2.49}, "principal_values_in_HSE06_MHz": [-104, -102, -96.9], "axis_of_b_in_HSE06": "-0.01 -0.09 1.00", "quadrupole_coupling_eQVzz/h_MHz": {"HSE06": -26.3, "DD-PBE0": -26.4, "r²SCAN": -26.9, "PBEsol": -26.9, "PBEsol on the mesh": -26.4}, "η_in_HSE06": 0.24}, {"nucleus": "²⁷Al", "count": 1, "place_Å": "-0.84 0.46 -2.32", "from_the_nearest_atom_with_the_most_spin_Å": 2.04, "neighbours": "3 N at 1.87 to 1.89 Å and 1 C at 2.04 Å", "spin_on_each_atom": {"HSE06": 0.088, "DD-PBE0": 0.088, "r²SCAN": 0.083, "PBEsol": 0.074, "PBEsol on the mesh": 0.077}, "spin_in_its_sphere_in_HSE06": {"s": 0.007, "p": 0.041, "d": 0.016}, "isotropic_a_MHz": {"HSE06": 55.2, "DD-PBE0": 55.4, "r²SCAN": 53.6, "PBEsol": 44.6, "PBEsol on the mesh": 46.9}, "axial_b_MHz": {"HSE06": 18.9, "DD-PBE0": 18.9, "r²SCAN": 17.7, "PBEsol": 15.7, "PBEsol on the mesh": 16.4}, "principal_values_in_HSE06_MHz": [93.1, 36.6, 36.1], "axis_of_b_in_HSE06": "0.04 0.00 1.00", "quadrupole_coupling_eQVzz/h_MHz": {"HSE06": 10.5, "DD-PBE0": 10.4, "r²SCAN": 9.59, "PBEsol": 8.56, "PBEsol on the mesh": 8.84}, "η_in_HSE06": 0.21}, {"nucleus": "²⁷Al", "count": 1, "place_Å": "-0.78 2.34 0.24", "from_the_nearest_atom_with_the_most_spin_Å": 1.94, "neighbours": "3 N at 1.88 to 1.91 Å and 1 C at 1.94 Å", "spin_on_each_atom": {"HSE06": 0.011, "DD-PBE0": 0.011, "r²SCAN": 0.008, "PBEsol": 0.011, "PBEsol on the mesh": 0.011}, "spin_in_its_sphere_in_HSE06": {"s": -0.002, "p": 0.001, "d": 0.005}, "isotropic_a_MHz": {"HSE06": -20.0, "DD-PBE0": -19.9, "r²SCAN": -22.0, "PBEsol": -17.0, "PBEsol on the mesh": -17.0}, "axial_b_MHz": {"HSE06": 2.94, "DD-PBE0": 2.92, "r²SCAN": 2.54, "PBEsol": 2.35, "PBEsol on the mesh": 2.59}, "principal_values_in_HSE06_MHz": [-23.4, -22.4, -14.1], "axis_of_b_in_HSE06": "0.17 0.99 -0.01", "quadrupole_coupling_eQVzz/h_MHz": {"HSE06": 4.22, "DD-PBE0": 4.23, "r²SCAN": 4.28, "PBEsol": 4.46, "PBEsol on the mesh": 4.36}, "η_in_HSE06": 0.78}, {"nucleus": "¹⁴N", "count": 1, "place_Å": "-2.35 -0.45 2.13", "from_the_nearest_atom_with_the_most_spin_Å": 3.01, "neighbours": "4 Al at 1.89 to 1.92 Å", "spin_on_each_atom": {"HSE06": 0.058, "DD-PBE0": 0.058, "r²SCAN": 0.062, "PBEsol": 0.068, "PBEsol on the mesh": 0.066}, "spin_in_its_sphere_in_HSE06": {"s": 0.003, "p": 0.042}, "isotropic_a_MHz": {"HSE06": 6.9, "DD-PBE0": 6.83, "r²SCAN": 8.21, "PBEsol": 5.11, "PBEsol on the mesh": 4.91}, "core's_part_of_a_in_HSE06_MHz": -3.02, "axial_b_MHz": {"HSE06": 3.18, "DD-PBE0": 3.2, "r²SCAN": 3.41, "PBEsol": 3.52, "PBEsol on the mesh": 3.44}, "principal_values_in_HSE06_MHz": [13.3, 3.75, 3.68], "axis_of_b_in_HSE06": "-0.50 -0.31 0.81", "quadrupole_coupling_eQVzz/h_MHz": {"HSE06": 0.32, "DD-PBE0": 0.32, "r²SCAN": 0.34, "PBEsol": 0.38, "PBEsol on the mesh": 0.36}, "η_in_HSE06": 0.45}, {"nucleus": "²⁷Al", "count": 1, "place_Å": "-2.42 -0.50 0.21", "from_the_nearest_atom_with_the_most_spin_Å": 1.95, "neighbours": "3 N at 1.87 to 1.92 Å and 1 C at 1.95 Å", "spin_on_each_atom": {"HSE06": 0.026, "DD-PBE0": 0.026, "r²SCAN": 0.024, "PBEsol": 0.025, "PBEsol on the mesh": 0.022}, "spin_in_its_sphere_in_HSE06": {"p": 0.011, "d": 0.008}, "isotropic_a_MHz": {"HSE06": -2.23, "DD-PBE0": -2.05, "r²SCAN": -4.24, "PBEsol": -2.81, "PBEsol on the mesh": -4.62}, "axial_b_MHz": {"HSE06": 6.91, "DD-PBE0": 6.93, "r²SCAN": 6.54, "PBEsol": 6.05, "PBEsol on the mesh": 5.46}, "principal_values_in_HSE06_MHz": [11.6, -9.8, -8.49], "axis_of_b_in_HSE06": "0.83 0.55 -0.11", "quadrupole_coupling_eQVzz/h_MHz": {"HSE06": 4.04, "DD-PBE0": 4.05, "r²SCAN": 4.08, "PBEsol": 4.37, "PBEsol on the mesh": 4.44}, "η_in_HSE06": 0.12}, {"nucleus": "¹⁴N", "count": 1, "place_Å": "0.74 -0.44 -2.82", "from_the_nearest_atom_with_the_most_spin_Å": 3.11, "neighbours": "4 Al at 1.89 to 1.91 Å", "spin_on_each_atom": {"HSE06": 0.049, "DD-PBE0": 0.049, "r²SCAN": 0.051, "PBEsol": 0.055, "PBEsol on the mesh": 0.055}, "spin_in_its_sphere_in_HSE06": {"s": 0.003, "p": 0.036}, "isotropic_a_MHz": {"HSE06": 5.51, "DD-PBE0": 5.44, "r²SCAN": 6.55, "PBEsol": 3.79, "PBEsol on the mesh": 3.87}, "core's_part_of_a_in_HSE06_MHz": -2.59, "axial_b_MHz": {"HSE06": 2.76, "DD-PBE0": 2.75, "r²SCAN": 2.88, "PBEsol": 2.91, "PBEsol on the mesh": 2.89}, "principal_values_in_HSE06_MHz": [11.0, 2.76, 2.74], "axis_of_b_in_HSE06": "-0.51 0.30 0.80", "quadrupole_coupling_eQVzz/h_MHz": {"HSE06": 0.34, "DD-PBE0": 0.34, "r²SCAN": 0.34, "PBEsol": 0.35, "PBEsol on the mesh": 0.34}, "η_in_HSE06": 0.32}, {"nucleus": "¹⁴N", "count": 1, "place_Å": "-0.79 2.26 2.15", "from_the_nearest_atom_with_the_most_spin_Å": 3.02, "neighbours": "4 Al at 1.89 to 1.91 Å", "spin_on_each_atom": {"HSE06": 0.039, "DD-PBE0": 0.039, "r²SCAN": 0.042, "PBEsol": 0.048, "PBEsol on the mesh": 0.048}, "spin_in_its_sphere_in_HSE06": {"s": 0.002, "p": 0.028}, "isotropic_a_MHz": {"HSE06": 4.27, "DD-PBE0": 4.2, "r²SCAN": 5.1, "PBEsol": 3.03, "PBEsol on the mesh": 3.08}, "core's_part_of_a_in_HSE06_MHz": -2.07, "axial_b_MHz": {"HSE06": 2.22, "DD-PBE0": 2.22, "r²SCAN": 2.41, "PBEsol": 2.52, "PBEsol on the mesh": 2.56}, "principal_values_in_HSE06_MHz": [8.72, 2.07, 2.03], "axis_of_b_in_HSE06": "0.03 0.57 0.82", "quadrupole_coupling_eQVzz/h_MHz": {"HSE06": -0.15, "DD-PBE0": -0.15, "r²SCAN": -0.16, "PBEsol": -0.18, "PBEsol on the mesh": -0.15}, "η_in_HSE06": 0.68}], "agreement_between_methods": {"about": "Each is against HSE06. The overlap is 1 − Σ|s − s′|/Σ(|s| + |s′|) over all atoms, and is 1 where their spins are the same. The counts and the mean are over the shells above that have a principal value of 5 MHz or more in HSE06, and the mean is of the changes' sizes, in the principal value whose axis lies nearest to that of HSE06's largest. DD-PBE0 has nearly HSE06's share of exact exchange in this host, so their agreement is little test.", "DD-PBE0": {"overlap_of_the_atoms'_spins": 1.0, "shells_with_the_same_sign_of_a": "8 of 8", "same_strongest_shell": true, "mean_change_in_the_largest_principal_value_percent": 1}, "r²SCAN": {"overlap_of_the_atoms'_spins": 0.97, "shells_with_the_same_sign_of_a": "8 of 8", "same_strongest_shell": true, "mean_change_in_the_largest_principal_value_percent": 14}, "PBEsol": {"overlap_of_the_atoms'_spins": 0.9, "shells_with_the_same_sign_of_a": "8 of 8", "same_strongest_shell": true, "mean_change_in_the_largest_principal_value_percent": 13}}, "host_crystal": {"space_group": "P6_3mc", "primitive_cell_Å": ["3.1071 0.0000 0.0000", "-1.5536 2.6908 0.0000", "0.0000 0.0000 4.9789"], "supercell_matrix": [[-4, 0, 0], [1, -2, 2], [2, 5, 0]], "nearest_image_Å": 12.4}, "run_times": ["a rough start in PBEsol or PBEsol+U, an HSE06 relaxation, and the couplings in HSE06 and then in the three other methods, and in PBEsol on a mesh, in VASP (160 atoms): 2,865 s on 16 vCPUs (Intel Xeon)."]}